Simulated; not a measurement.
{"formula": "Mg2Cu", "space_group": "Fddd", "property": "surface energy and work function", "of": {"face": "(0 0 1)", "termination": "half a plane of Mg, with Mg at 1.52 Å beneath it as cut"}, "method": {"name": "r²SCAN on a slab", "program": "dft", "known_error": "In our r²SCAN tests, work functions were 0.2 eV too low on average and up to 0.7 (37 faces of 16 crystals), and five elements' mean surface energies within 21% of measurement; compounds' are untested."}, "notes": ["The surface stress is rough: in our test on one face of a metal, it went from 0.8 to 1.9 N/m with the mesh and the thickness.", "The cut leaves half of one plane on each side, and a face that ends in a whole plane can have very different values.", "The cut breaks 42.8 Mg–Mg (2.97 to 3.38 Å) and 17.1 Mg–Cu (2.71 to 2.74 Å) bonds per nm², for the two new faces together.", "The slab is bare and stoichiometric. A learned potential (PET-OMat) chose its cut and starting positions, from which r²SCAN relaxed it. A reconstruction may have been missed, and no other thickness was tried."], "values": {"surface_energy_J_per_m2": 1.09, "work_function_eV": 3.62, "tensile_surface_stress_averaged_over_directions_N_per_m": 0.8, "outer_atoms_move_out_from_slab_middle_A": {"Mg": -0.17}}, "structure": {"origin_choice": 2, "cell": {"a": 5.221, "b": 8.96, "c": 18.2}, "sites": [["Mg", "16f", 0.125, 0.2909, 0.125], ["Mg", "16g", 0.125, 0.125, 0.5413], ["Cu", "16g", 0.125, 0.125, 0.2515]], "relaxed_in": "r²SCAN", "starting_structure": "a measured one from the Crystallography Open Database", "slab": {"atoms": 48, "thickness_A": 18.2, "surface_cell": {"a": 5.22, "b": 8.96, "gamma": 90.0}}}, "ground_state": {"method": "r²SCAN", "program": "dft", "energy_above_hull_meV_per_atom": 0, "magnetic_order": "none"}, "notes_on_the_results": {"notes": ["Another cut of this face gives 1.08 J/m², as the mean of its two sides."]}, "run_times": {"this_property": ["The learned potential PET-OMat, first guess at the structure, which DFT may not use (12 atoms): 11 s on 4 vCPUs (AMD EPYC).", "The learned potential PET-OMat, screening and relaxations of candidate slabs, 4 runs (at most 112 atoms): from 44 s (1 face) to 4.5 min (14 faces) on 16 vCPUs (AMD EPYC), summing to 7.1 min.", "r²SCAN relaxation in a fixed cell, 5 runs (cell with vacuum): from 28 s (24 atoms, 49 k-points, 4 steps) to 77 s (36 atoms, 28 k-points, 4 steps) on 16 vCPUs (AMD EPYC), summing to 3.8 min.", "r²SCAN single point, 9 runs: from 20 s (12 atoms, 968 k-points) to 75 s (48 atoms, 77 k-points, cell with vacuum) on 16 vCPUs (AMD EPYC), summing to 7.2 min.", "Together these used 4.8 vCPU-hours.", "These runs were for 5 cuts of its faces together."]}}